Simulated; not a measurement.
{"formula": "U2RuPt3Si4", "space_group": "P-4m2", "property": "plasma frequency and Fermi velocity", "method": {"name": "r²SCAN", "program": "The DFT code and BoltzTraP2 26.3.1", "known_error": "In our tests on 28 metals, its plasma frequencies missed the measured ones by 13% in the median and were mostly too high, most of all in the magnets Fe and FeSn, at 1.7 and 2.6 times the measured."}, "notes": ["BoltzTraP2 interpolated the bands from 1855 irreducible k-points. The sums over the Fermi surface are at 300 K, without spin–orbit coupling, averaged over magnetic domains. The plasma frequency is Drude's, unscreened. All electrons are taken to have one mean free path λ, which isn't calculated. Correlations that make electrons heavier are left out.", "In reality an actinide's 5f bands are much changed by spin–orbit coupling and by correlation, which are left out, so these figures are only a rough guide wherever those bands reach the Fermi level.", "These are the figures of the magnetic order that is given, and can change much with that order.", "The remaining notes are on the crystal's structure and ground state.", "A partly filled 5f shell has several states in r²SCAN, and a calculation can end in one that is up to 0.1 eV per atom above the lowest, with another gap and another ranking of the magnetic orders. In our tests, r²SCAN's volumes for metals with moments on uranium ran from 4% too small to 7% too large.", "DFT can miss strong correlation in the 5f bands of uranium, so the real states at the Fermi level may be quite different.", "r²SCAN can give a metal moments that are too large, or that the real one lacks, and can choose the wrong order."], "caution": "The crystal's structure or ground state is in some doubt; see the notes after the results.", "structure": {"cell": {"a": 4.181, "c": 9.815}, "sites": [["U", "2g", 0, 0.5, 0.2508], ["Ru", "1a", 0, 0, 0], ["Pt", "1b", 0.5, 0.5, 0], ["Pt", "2g", 0, 0.5, 0.6227], ["Si", "1c", 0.5, 0.5, 0.5], ["Si", "1d", 0, 0, 0.5], ["Si", "2g", 0, 0.5, 0.8676]], "relaxed_in": "r²SCAN", "starting_structure": "a calculated one from the Alexandria database"}, "values": {"plasma_frequency_eV": 1.4, "rms_fermi_velocity_1e5_m_per_s": 2.1, "resistivity_times_mean_free_path_1e-16_ohm_m2": 57.5, "lowest_plasma_frequency_eV": 1.15, "highest_plasma_frequency_eV": 1.51, "resistivity_times_mean_free_path_along_best_axis_1e-16_ohm_m2": 50.4, "resistivity_times_mean_free_path_along_worst_axis_1e-16_ohm_m2": 79.9}, "ground_state": {"method": "r²SCAN", "program": "dft", "energy_above_hull_meV_per_atom": 0, "magnetic_order": "antiferromagnetic"}, "notes_on_the_results": {"notes": ["The plasma frequency is 1.51 eV in the ab plane and 1.15 along c, with a root mean square of 1.40. On their own k-mesh, these sums have 0.29 states per eV and atom at the Fermi level.", "The resistivity times λ is 50.4 × 10⁻¹⁶ Ω m² in the ab plane and 79.9 along c, with a harmonic mean of 57.5.", "The remaining notes are on the crystal's structure and ground state.", "The ground state's moments on uranium are the spins alone, without the orbital moments that spin–orbit coupling brings. The real moments on uranium, and their order, may be quite different, and in many such metals they vanish."]}, "run_times": {"this_property": ["r²SCAN single point with band energies, 13 runs (20 atoms, 294 k-points, spin-polarised): from 2.4 min (bands at 50 k-points) to 10 min (bands at 463 k-points) on 16 vCPUs (AMD EPYC), summing to 75 min.", "BoltzTraP2, band interpolation and Boltzmann transport, 5 runs (20 atoms, 18 bands): from 5 s (50 irreducible k-points) to 26 s (1,855 irreducible k-points) on 4 vCPUs (AMD EPYC), summing to 49 s.", "Together these used 20 vCPU-hours."]}}